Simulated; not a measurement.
{"property": "XPS core-level shifts at a defect", "host": "Hf₀.₅Zr₀.₅O₂ in hafnia's polar orthorhombic form, with Hf and Zr in alternate (001) planes", "formula": "HfZrO4", "space_group": "Pc", "defect": "C on a site of O next to Sr on a site of Hf", "symbol": "C_O–Sr_Hf(0)", "charge": 0, "series": ["Core-level shifts of C in Hf₀.₅Zr₀.₅O₂ in hafnia's polar orthorhombic form, with Hf and Zr in alternate (001) planes", "Core-level shifts of Sr in Hf₀.₅Zr₀.₅O₂ in hafnia's polar orthorhombic form, with Hf and Zr in alternate (001) planes", "Core-level shifts of the host's atoms around a guest on a site of O next to Sr on a site of Hf in Hf₀.₅Zr₀.₅O₂ in hafnia's polar orthorhombic form, with Hf and Zr in alternate (001) planes"], "method": "Every value is calculated by DFT, and not measured, in the plane-wave PAW program VASP 6.6.1. The cell has 144 sites, on a lattice from r²SCAN in our DFT code, with one mean-value k-point, a cutoff of 410 eV and the PAW files C, Hf_sv_GW, O, Sr_sv and Zr_sv. The start is the lowest state of this charge in an earlier search of many sites, shapes and spins, in r²SCAN and HSE06. Its relaxation is in the meta-GGA r²SCAN, as a closed shell. That state's bonds, charges and core levels are used to choose at most three atoms, within 5.5 Å of the defect. On that structure, r²SCAN, the screened hybrid HSE06 and the GGA PBEsol give each one's binding energy as the difference of two total energies (ΔSCF), without and with a whole core hole. Its electron leaves the cell, the valence electrons relax, and the atoms and the other core electrons are held. The hole has no spin, and there is no spin–orbit coupling. Such an energy holds a constant of the PAW file, so only its shift is given, from a reference in the same supercell. Our own code aligns each cell with the perfect one by its far atoms' core levels, and takes out the potential of a charged defect's images, as Kumagai and Oba's point charges (Phys. Rev. B 89, 195205) in the crystal's calculated static permittivity. Bader charges are from critic2, with the smooth valence density summed in the whole density's basins, so they can differ from all-electron ones. The warm-ups start from neutral atoms' density, which in a charged cell draws a harmless warning from VASP's mixer (BRMIX).", "definitions": "A positive shift is to a higher binding energy. It's that between two peaks of one sample, with one Fermi level, in the limit of few defects. A defect that moves the Fermi level also moves all the peaks together, which isn't counted. A charged defect's own potential is counted, with no screening by free carriers or by a nearby defect of the other sign. The initial-state part is from the Kohn–Sham core level in the ground state, and the screening part is the rest, which is negative where the electrons screen the hole better than at the reference. The final state is the one that an SCF with a closed shell reached, and there are no satellites, widths or intensities. Few atoms lie beside a dilute defect, so a shift doesn't show that its peak could be seen. A small v is a vacancy.", "lab_check": "This method missed its lab check, whose mark was a mean miss of 25%. On 36 shifts of a host's atom with one or two known bonds changed, r²SCAN's mean miss was 0.63 eV, or 56% of the measured shifts' mean size (59% in HSE06 and 52% in PBEsol). Of the 34 that were measured at 0.3 eV or more, it gave 33 the right sign and 1 almost no shift, but it gave the smaller shift of Si–H in silicon the wrong sign. All are lines of O, C, Si, Ge or As, so no metal's line was checked, and none was measured at a lone defect in a bulk crystal. They are of the same bond at a surface, at an interface or in a film, where its strain, screening and charge differ. Our shift was too large in 13 of the 14 where our defect was charged (mostly O–H), and too small in 15 of the 22 where it was neutral. On 6 shifts between two forms of a guest, mostly in heavily doped or implanted samples, r²SCAN's mean miss was 2.55 eV (89%), with every sign right. Most of that miss is from two shifts in SiO₂ between forms of opposite charge, which it made about 2.5 times too large.", "known_error": "In our tests in r²SCAN, a cell about twice as large moved 35 shifts at 16 charged defects by a mean 0.02 eV (1.5% of their mean size) and at most 0.08, and 12 shifts at 6 neutral ones by a mean 0.04 eV (6%) and at most 0.15, at a deep defect in silicon. A cutoff of 600 eV with harder PAW files for the light elements moved 20 shifts by a mean 0.01 eV (0.7%). Like atoms' core levels in the perfect cells differ by up to 0.04 eV, and mostly by under 0.01, so a shift of under 0.1 eV means little. Searching 61 defects again, with three times the random moves, found a lower state at 7 of their 183 stable charges (4%).", "lines": [{"line": "C 1s", "atom": "C1", "which": "the defect's own C", "neighbours_in_r²SCAN": "2 O at 1.50 to 1.51 Å and 2 Zr at 2.12 to 2.25 Å", "Bader_charge_in_r²SCAN_e": -0.03, "against": "the line of C_O(-2) in the same crystal", "shift_eV": {"r²SCAN": 5.08, "HSE06": 5.17, "PBEsol": 4.76}, "agreement_between_methods": "The three methods agree on the sign. They span 0.41 eV, or 8% of their mean size.", "parts_in_r²SCAN_eV": {"initial_state": 4.46, "screening": 0.62}, "alignment_and_images_included_in_r²SCAN_eV": 0.24, "reference_sites_in_r²SCAN": [{"neighbours": "2 Hf at 2.09 to 2.15 Å, 2 Zr at 2.10 to 2.13 Å and 3 O at 2.63 to 2.64 Å", "Bader_charge_e": -1.77}]}, {"line": "Sr 3d", "atom": "Sr2", "which": "the defect's own Sr", "neighbours_in_r²SCAN": "7 O at 2.26 to 2.87 Å", "Bader_charge_in_r²SCAN_e": 1.59, "against": "the line of Sr_Hf(-2) in the same crystal", "shift_eV": {"r²SCAN": 0.68, "HSE06": 0.7, "PBEsol": 0.64}, "agreement_between_methods": "The three methods agree on the sign. They span 0.06 eV, or 9% of their mean size.", "parts_in_r²SCAN_eV": {"initial_state": 0.7, "screening": -0.02}, "alignment_and_images_included_in_r²SCAN_eV": 0.3, "reference_sites_in_r²SCAN": [{"neighbours": "8 O at 2.26 to 3.09 Å", "Bader_charge_e": 1.58}]}, {"line": "Zr 3d", "atom": "Zr5", "which": "the Zr whose bonds the defect changes most, or one of several such, which is on or near a site of its own, 2.1 Å from the nearest part of the defect", "neighbours_in_r²SCAN": "6 O at 2.03 to 2.29 Å and 1 C at 2.12 Å", "Bader_charge_in_r²SCAN_e": 2.44, "against": "the line of Zr in the perfect crystal", "shift_eV": {"r²SCAN": -1.16, "HSE06": -1.24, "PBEsol": -1.07}, "agreement_between_methods": "The three methods agree on the sign. They span 0.17 eV, or 15% of their mean size.", "parts_in_r²SCAN_eV": {"initial_state": -0.95, "screening": -0.21}, "alignment_and_images_included_in_r²SCAN_eV": -0.03, "reference_sites_in_r²SCAN": [{"neighbours": "7 O at 2.04 to 2.26 Å", "Bader_charge_e": 2.67}]}], "structure_in_r²SCAN": {"shape": "One C lies between the sites, with 2 O at 1.50 to 1.51 Å and 2 Zr at 2.12 to 2.25 Å. One Sr lies on a 7-fold site of Hf, with 7 O at 2.26 to 2.87 Å. A 3-fold site of O is empty, 1.22 Å from the C and 2.01 Å from the Sr. Those two atoms are 3.16 Å apart. The empty site of O is of kind 4 of 4, which has 2 Zr at 2.04 to 2.16 Å and 1 Hf at 2.13 Å in the perfect crystal.", "largest_force_eV_per_Å": 0.03, "triplet_above_the_closed_shell_at_this_structure_and_k_point_eV": 2.58, "nearest_and_most_shifted_atoms": {"columns": "atom, x, y and z (Å from the defect's middle), Bader charge (e), and initial-state shift (eV; C 1s, O 1s, Sr 3d and Zr 3d) from its own site in the perfect crystal, or for one of the defect's own atoms from its reference", "rows": ["C1 0.738 0.587 1.099 -0.03 +4.46", "Sr2 -0.658 -0.742 -1.401 +1.59 +0.70", "O3 1.108 0.312 2.530 -1.23 +1.46", "O4 2.072 0.820 0.425 -1.22 +1.54", "Zr5 1.812 -1.237 0.991 +2.44 -0.95", "Zr6 -1.002 2.005 1.078 +2.55 -0.45", "O7 -1.587 1.064 -2.393 -1.30 -0.60", "O8 -2.114 -1.975 -0.097 -1.33 -0.45", "O9 1.245 0.297 -2.383 -1.31 -0.41", "O10 0.664 -2.408 -0.203 -1.33 -0.15", "O11 -2.291 -1.956 -2.818 -1.32 -0.26", "O12 -2.502 0.779 0.186 -1.36 +0.26", "O13 0.607 -2.343 -2.854 -1.34 -0.50", "O14 0.594 2.886 -0.280 -1.34 +0.11", "O15 0.431 2.947 2.358 -1.33 +0.00", "O16 -1.504 0.831 2.816 -1.32 +0.05"]}, "references": {"C_O(-2)": "One C lies on a 4-fold site of O, with 2 Hf at 2.09 to 2.15 Å, 2 Zr at 2.10 to 2.13 Å and 3 O at 2.63 to 2.64 Å. The site of O that holds C is of kind 1 of 4, which has 2 Hf at 2.12 to 2.24 Å and 2 Zr at 2.15 to 2.26 Å in the perfect crystal.", "Sr_Hf(-2)": "One Sr lies on a 7-fold site of Hf, with 8 O at 2.26 to 3.09 Å."}, "primitive_cell_Å": ["0.0000 5.0511 0.0000", "-0.0077 0.0000 5.0781", "5.2654 0.0000 -0.0080"], "supercell_matrix": [[-2, 1, -1], [1, -2, -1], [-1, -2, 1]], "nearest_image_Å": 12.5}, "run_times": ["r²SCAN relaxation in VASP, with core levels and a triplet's single point, 3 runs (144 atoms): 993 to 1,405 s each on 16 vCPUs (AMD EPYC, Intel Xeon).", "r²SCAN relaxation of the perfect cell in VASP, with core levels (144 atoms): 748 s on 16 vCPUs (AMD EPYC).", "r²SCAN single point in VASP, and its Bader charges in critic2, 4 runs (144 atoms): 196 to 341 s each on 16 vCPUs (AMD EPYC).", "r²SCAN single points without a core hole and with each, in VASP, from a semilocal warm-up, 5 runs (144 atoms): 310 to 2,479 s each on 16 vCPUs (AMD EPYC, Intel Xeon).", "HSE06 single point without a core hole, in VASP, from a semilocal warm-up, 4 runs (144 atoms): 1,276 to 1,634 s each on 16 vCPUs (AMD EPYC).", "HSE06 single point with a core hole, in VASP, from a semilocal warm-up, 10 runs (144 atoms): 953 to 1,743 s each on 16 vCPUs (AMD EPYC, Intel Xeon).", "PBEsol single points without a core hole and with each, in VASP, from a semilocal warm-up, 5 runs (144 atoms): 320 to 786 s each on 16 vCPUs (AMD EPYC).", "PBEsol single point without a core hole, in VASP, from a semilocal warm-up (144 atoms): 122 s on 16 vCPUs (AMD EPYC)."]}